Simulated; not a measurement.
{"formula": "WS2", "space_group": "P6_3/mmc", "property": "a dopant's or impurity's charge states, levels and formation energy", "of": {"defect": "Sb on S's site"}, "series": ["Guests on S's site in WS2 (P6_3/mmc)", "Sb on S's site in different crystals"], "results": {"r²SCAN+rVV10": {"method": {"name": "r²SCAN+rVV10 supercell at one k-point, searched from several starting structures in PBEsol, corrected for its size, and set against HSE06's band edges, with the energies of the states that are stable or nearly so from a larger supercell of 114 atoms at four k-points", "program": "VASP 6.6.1 for the supercells and the alignment of the band edges, and our DFT code for the host's permittivities, gap in HSE06 and competing phases, with our own scripts for the search, the relaxations and the size correction", "known_error": "As it's run here, 23 levels of single acceptors were 0.20 eV from measured ones on average, or 48% of their mean depth, and mostly too deep. It gave no value for 1 more, which may be the harder ones. The tests of the method as it's run here weren't blind: the calculation, and our rules for which values count, were refined after results on those cases had been seen, though nothing was fitted to them. With earlier builds and no larger supercell, a blind test missed our pass mark on 15 acceptors, whose depths were 0.20 eV from measured ones on average (75% of the mean depth), and mostly too large. Formation energies were checked only for 8 interstitial 3d metals in Si, and were 0.43 eV (16%) from measured ones on average, and mostly too low.", "formation_energies": "They are VASP's, all raised by 0.03 eV, which is our DFT code's difference from it on single points at a charge of −1, each with its own elements. That is because VASP's PAW files here are lighter."}, "values": {"host_band_gap_in_HSE06_eV": 1.58, "stable_charges": [0, -1], "transition_levels": [{"charges": "0/-1", "rests_on": "a hydrogen-like model with r²SCAN's band mass", "above_valence_band_eV": 0.09, "below_conduction_band_eV": 1.49, "kind": "shallow acceptor"}], "formation_energy_with_fermi_level_at_valence_band_top_eV": {"0": 1.64, "-1": 1.73}, "formation_energy_with_fermi_level_in_mid_gap_eV": 0.94, "growth_for_these_energies": {"favours_the_defect": "most", "chemical_potentials_from_elements_at_0_K_eV": {"Sb": 0.0, "S": -1.37}, "in_equilibrium_with": ["elemental Sb", "elemental W"]}}, "bader_charges": {"method": "Bader's partition of r²SCAN+rVV10's density in our DFT code, on VASP's structures and spins, in units of e. They are usually much smaller than formal charges.", "by_the_cell's_charge": {"−1": {"guest": 0.08, "atom_that_it_replaces": -0.73, "nearest_neighbours": [{"element": "W", "count": 3, "mean_charge": 1.22, "in_the_perfect_crystal": 1.46}, {"element": "S", "count": 9, "mean_charge": -0.77, "in_the_perfect_crystal": -0.73}]}}}, "second_code": {"method": "Our DFT code repeated the stable states in r²SCAN+rVV10 as single points on VASP's structures and spins, with its own PAW files and its own energies of the elements. It then searched each for a lower electronic state, with the spin free and the atoms held. The structures, the band edges, any change in a larger supercell and any hydrogen-like estimate are taken from the first calculation, so those aren't checked.", "formation_energy_from_the_elements_in_mid_gap": {"VASP_eV": 2.28, "dft_eV": 2.31, "difference_as_percent": 1.2}, "search_by_charge": {"−1": "It found no state more than 0.05 eV lower."}}}, "HSE06": {"method": {"name": "HSE06 supercell at one k-point, with the atoms relaxed from where r²SCAN+rVV10 left them after a search in PBEsol, and corrected for its size, with r²SCAN+rVV10's changes of energy in a larger supercell of 114 atoms at four k-points", "program": "Our DFT code, after the semilocal runs in VASP 6.6.1, with our own scripts for the search, the relaxations and the size correction", "known_error": "As it's run here, 22 levels of single acceptors were 0.12 eV from measured ones on average, or 29% of their mean depth. It gave no value for 2 more, which may be the harder ones. The tests of the method as it's run here weren't blind: the calculation, and our rules for which values count, were refined after results on those cases had been seen, though nothing was fitted to them."}, "values": {"host_band_gap_eV": 1.59, "stable_charges": [0, -1], "transition_levels": [{"charges": "0/-1", "rests_on": "a hydrogen-like model with r²SCAN's band mass", "above_valence_band_eV": 0.09, "below_conduction_band_eV": 1.5, "kind": "shallow acceptor"}]}}, "DD-RSH-CAM": {"method": {"name": "DD-RSH-CAM supercell at one k-point, with the atoms relaxed from where r²SCAN+rVV10 left them after a search in PBEsol, and corrected for its size, with r²SCAN+rVV10's changes of energy in a larger supercell of 114 atoms at four k-points", "program": "Our DFT code, after the semilocal runs in VASP 6.6.1, with our own scripts for the search, the relaxations and the size correction", "known_error": "As it's run here, 20 levels of single acceptors were 0.53 eV from measured ones on average, or 122% of their mean depth, and mostly too deep. We count that as a miss. It gave no value for 4 more, which may be the harder ones. The tests of the method as it's run here weren't blind: the calculation, and our rules for which values count, were refined after results on those cases had been seen, though nothing was fitted to them."}, "values": {"host_band_gap_eV": 1.62, "stable_charges": [0, -1], "transition_levels": [{"charges": "0/-1", "rests_on": "a hydrogen-like model with r²SCAN's band mass", "above_valence_band_eV": 0.09, "below_conduction_band_eV": 1.52, "kind": "shallow acceptor"}]}}}, "agreement": "The functionals r²SCAN+rVV10, HSE06 and DD-RSH-CAM agree that this defect can turn negative (an acceptor level), and that it is stable at a charge of 0 and −1. A level counts here however deep it is, and needn't dope the crystal. The one level that can be compared is (0/−1): r²SCAN+rVV10, HSE06 and DD-RSH-CAM make it shallow by the same hydrogen-like model, and differ by under 1% of the gap. These results aren't independent: the hybrids start from r²SCAN+rVV10's structures and spins, or from each other's, and try no other charge, and r²SCAN+rVV10 takes HSE06's band edges.", "formation_energy_from_the_elements_in_mid_gap": {"about": "The guest comes from its element at 0 K, and any atom that it replaces returns to its own, so no compound limits their chemical potentials. The Fermi level is in the middle of HSE06's gap, and each method has its own lowest charge there. The elements have r²SCAN's structures and magnetic orders in each method, but for weak moments and moves worth under 0.05 eV, and any change that r²SCAN found in a larger supercell is added in each. Unless it's noted otherwise, the r²SCAN and rev-vdW-DF2 values are VASP's, shifted by our DFT code's difference from it on single points in r²SCAN. The HSE06 value comes from the same code and supercells as its levels, with no dispersion forces. The rev-vdW-DF2 value comes from single points in VASP on r²SCAN's structures and spins, at each charge within 0.5 eV of the lowest in r²SCAN. HSE06's and rev-vdW-DF2's formation energies haven't been checked against measurements.", "r²SCAN+rVV10": {"program": "VASP, shifted towards our DFT code", "charge": -1, "energy_eV": 2.31}, "HSE06": {"program": "our DFT code", "charge": -1, "energy_eV": 2.18, "by_charge_with_fermi_level_at_valence_band_top_eV": {"−1": 2.98}}, "rev-vdW-DF2": {"program": "VASP, shifted towards our DFT code", "charge": -1, "energy_eV": 2.21}, "agreement": {"on_the_sign": "they agree", "spread_eV": 0.13, "spread_as_percent_of_the_mean_size": 6}}, "explaining_quantities": {"about": "These are for the first supercell, and the charges that came out stable, except those whose energy is only an estimate. Each functional relaxes from the last one's structure, and stops once it's predicted to gain under 8 meV more (16 in r²SCAN, after its first step), so distances may be a few hundredths of an Å off its own minimum, or still the last one's. One k-point can split bonds that should be equal, by as much as 6% for a soft centre in a narrow gap, and so a splitting of that size doesn't show a real distortion. A guest's move off its site may be false too. Orbitals are Kohn–Sham ones at the supercell's one k-point, which misses the band edges, and count from that functional's own valence-band top with no correction for the cell's charge, so they aren't transition levels. The nearest atoms needn't all be bonded.", "host_band_edges_on_r²SCAN+rVV10's_structure_with_the_mean_potentials_aligned": {"r²SCAN+rVV10": {"valence_band_top_eV": 0.0, "conduction_band_bottom_eV": 1.15}, "HSE06": {"valence_band_top_eV": -0.25, "conduction_band_bottom_eV": 1.33}}, "host_static_permittivity_in_r²SCAN_principal_values": [5.4, 13.3, 13.3], "r²SCAN+rVV10": {"moments_and_shares": "within VASP's atomic spheres", "nearest_atoms_of_the_replaced_atom_Å": {"W": [2.4, 2.41, 2.41]}, "by_charge": {"-1": {"no_atom_moved_in_this_functional": true, "nearest_atoms_Å": {"W": [2.72, 2.74, 2.74], "S": [3.2, 3.2, 3.21, 3.21, 3.22, 3.22, 3.31, 3.32, 3.32]}, "guest_off_its_site_Å": 0.38, "largest_move_of_a_host_atom_Å": 0.09, "the_cell's_moment_μB": 0, "highest_filled_orbital": {"eV": -0.02, "percent_on_the_guest": 6}, "lowest_empty_orbital": {"eV": 1.55, "percent_on_the_guest": 0}}}}, "HSE06": {"moments_and_shares": "Hirshfeld's and Voronoi's, in our DFT code", "nearest_atoms_of_the_replaced_atom_Å": {"W": [2.39, 2.4, 2.4]}, "by_charge": {"-1": {"nearest_atoms_Å": {"W": [2.7, 2.71, 2.71], "S": [3.2, 3.2, 3.21, 3.21, 3.22, 3.22, 3.35, 3.36, 3.36]}, "guest_off_its_site_Å": 0.35, "largest_move_of_a_host_atom_Å": 0.08, "the_cell's_moment_μB": 0, "highest_filled_orbital": {"eV": -0.05, "percent_on_the_guest": 7}, "lowest_empty_orbital": {"eV": 2.0, "percent_on_the_guest": 1}}}}, "DD-RSH-CAM": {"moments_and_shares": "Hirshfeld's and Voronoi's, in our DFT code", "nearest_atoms_of_the_replaced_atom_Å": {"W": [2.39, 2.4, 2.4]}, "by_charge": {"-1": {"no_atom_moved_in_this_functional": true, "nearest_atoms_Å": {"W": [2.72, 2.73, 2.73], "S": [3.2, 3.2, 3.21, 3.21, 3.22, 3.22, 3.33, 3.34, 3.34]}, "guest_off_its_site_Å": 0.38, "largest_move_of_a_host_atom_Å": 0.09, "the_cell's_moment_μB": 0, "highest_filled_orbital": {"eV": -0.04, "percent_on_the_guest": 8}, "lowest_empty_orbital": {"eV": 2.04, "percent_on_the_guest": 1}}}}}, "structure": {"host": {"relaxed_in": "r²SCAN+rVV10", "relaxed_by": "our DFT code", "cell": {"a": 3.17, "c": 12.494}, "sites": [["W", "2c", "1/3", "2/3", 0.25], ["S", "4f", "1/3", "2/3", 0.6249]], "starting_structure": "a measured one from the Crystallography Open Database"}, "defect_in_r²SCAN+rVV10": {"supercell_vectors_Å": [[9.511, 0.0, 0.0], [4.756, 8.237, 0.0], [0.0, 0.0, 12.494]], "the_16_nearest_atoms_from_the_guest_by_charge_Å": {"-1": [["W", -1.6, -0.93, 2.0], ["W", 1.62, -0.93, 2.0], ["W", 0.0, 1.86, 2.0], ["S", 1.58, 2.75, 0.44], ["S", 3.17, -0.01, 0.44], ["S", -3.18, -0.01, 0.44], ["S", -1.59, 2.75, 0.45], ["S", -1.6, -2.76, 0.44], ["S", 1.59, -2.77, 0.45], ["S", 0.0, 1.83, -2.76], ["S", -1.59, -0.92, -2.76], ["S", 1.59, -0.92, -2.76], ["S", 0.0, -0.01, 3.5], ["W", -3.17, 1.83, 2.0], ["W", 3.18, 1.83, 2.0], ["W", 0.0, -3.67, 2.0]]}}}, "notes": {"on all the methods": ["Charges from +1 to −1 were calculated, in a supercell of 54 atoms whose images lie 9.5 Å apart. There, at one mean-value k-point, away from Γ, VASP relaxed 22 defect structures with PBEsol, and then, with r²SCAN+rVV10, the best at each charge that the defect held. A relaxation stops, often at its first step in the second functional, once it is predicted to gain under 4 meV more in the first or 8 meV in the second (16 after its first step), and that gain is counted. One that runs out of steps may have up to 50 meV left. The size correction (after Kumagai and Oba) uses a static permittivity of 5.4 to 13.3 by axis. That correction takes the crystal as uniform, and served for the search's comparisons of sites, structures and spins in PBEsol and r²SCAN+rVV10, and for relaxation energies. For the formation energies and levels it was then replaced, in each functional and supercell, by a like correction for a Gaussian charge in a stack of dielectric slabs, one for each layer, with 0.8 Å of vacuum between them and the same overall permittivities. That includes a dipole across the nearest gap between layers, whose size was matched to the far atoms' potentials. None of the tests against measurements used the slabs. Of the structures in PBEsol, 12 began from random distortions, at charges of +1, 0 and −1. Where PBEsol left other forms near the best there, the lowest few were relaxed in r²SCAN+rVV10 too. That stage found no clearly lower state that is counted.", "Each layer's mean position in its plane was held, since in a supercell one defect can make whole layers slide, as it couldn't in a large crystal.", "Only the nearest neighbours are listed, so longer bonds may be left out.", "Every value leaves out spin–orbit coupling, which in r²SCAN+rVV10 narrows the host's gap by 0.05 eV (4%).", "The host was relaxed with its symmetry kept. On a coarser k-mesh that both codes took, VASP's gap with the supercell's PAW files differs from our DFT code's in HSE06 by +0.033 eV (+2.1%), and in DD-RSH-CAM by +0.042 eV (+2.6%). The conduction-band bottom is set by our DFT code's gap, so depths below it from VASP's cells would change by as much against VASP's own.", "DD-RSH-CAM's share of exact exchange comes from the electronic permittivity in r²SCAN, and wasn't made self-consistent. Fitted to the screening in the random-phase approximation on r²SCAN's bands, its inverse range is 1.40 Å⁻¹.", "The search can still miss a lower structure. In 91 settled defects of a random sample, twelve further random starting structures at each charge that they held lowered the least energy at some Fermi level by over 0.1 eV in 11, in r²SCAN's first supercell. The median of those falls was 0.4 eV (17% of the gap), and the largest 1.9 eV. Counting unstable charges too, 27 of 424 states fell by over 0.1 eV. This record's values include no such further random structures.", "To scale any error here, 0.1 eV is 6.3% of this crystal's gap in HSE06. The tests and other runs of ours that the methods' notes cite mostly used earlier builds of the programs."], "on r²SCAN+rVV10": ["Aligned by the mean electrostatic potential, HSE06's valence-band top lies 0.25 eV below r²SCAN+rVV10's, and its conduction-band bottom 0.19 eV above r²SCAN+rVV10's, whose gap is 1.15 eV with the supercell's settings. Unless it is said below, a deep level stays put while those edges move, so its depth changes by that edge's shift.", "With r²SCAN+rVV10, VASP also relaxed the states that are stable or nearly so in a larger supercell, of 114 atoms whose images lie 13.8 Å apart, and corrected them likewise. That changed their energies by −0.01 eV at 0 and +0.02 eV at −1. In that cell they and the perfect crystal were last relaxed with four k-points in place of one, which by itself changed their energies by up to 0.01 eV, except that a state with a trapped or a widely spread carrier kept one, and takes that change from a state without it. The results include those changes, while the structures are the first cell's. Any other charge takes the change of the nearest one that was repeated. Counting from the valence-band top, the first cell alone gave (0/−1) shallow, about 0.094 eV from the valence-band top by a hydrogen-like model.", "The level (0/−1) is shallow: no deeper state of its hole was found by a search that began in PBEsol, and a hydrogen-like model with a calculated band mass of 0.67 free-electron masses binds it by roughly 0.094 eV.", "At a charge of −1, it has 3 W at 2.73 Å and 9 S at 3.20 to 3.32 Å, where S had 3 W at 2.41 Å and 6 S at 3.17 Å, and lies 0.4 Å off the site.", "With the Fermi level at the valence-band top, the formation energy is 2.18 eV at a charge of +1. By these runs that charge is never stable, and in a larger cell the defect may not keep it.", "The supercell's shape and volume were held, and the strain around this Sb reaches its images, so the formation energies may be too high or too low.", "The chemical potentials rest on energies at 0 K in r²SCAN+rVV10, by our DFT code, of the elements, the host and any competing phases, each relaxed within its symmetry and searched for lower magnetic states in small cells. Those phases were picked from lists of known and predicted crystals by earlier calculations and learned potentials' estimates, so one may have been missed. Unmeasured cells that seem to be only the host with a little of the guest weren't counted."], "on HSE06": ["Our DFT code then relaxed the perfect cell and three of the defect's structures in HSE06, on the same lattice but without dispersion forces. The perfect cell's atoms moved by up to 0.01 Å, which gained 0.04 eV, and the defect's structures were given the same moves beforehand. The valence-band top and the gap of 1.59 eV are HSE06's by our DFT code for the crystal's own cell, whose atoms were relaxed likewise, but on a k-mesh and with its symmetry kept. That widened the gap by 0.01 eV.", "At each structure's end our DFT code searched for a lower electronic state, with the net spin free. The atoms were held in that search, so it can miss a state that is lower only once they have moved. For the states that count it found none more than 0.03 eV lower.", "With r²SCAN+rVV10, VASP also relaxed the states that are stable or nearly so in a larger supercell, of 114 atoms whose images lie 13.8 Å apart, and corrected them likewise. That changed their energies by −0.01 eV at 0 and +0.02 eV at −1. In that cell they and the perfect crystal were last relaxed with four k-points in place of one, which by itself changed their energies by up to 0.01 eV, except that a state with a trapped or a widely spread carrier kept one, and takes that change from a state without it. HSE06 wasn't run in that cell, and its energies at those charges are given the same changes. Any other charge takes the change of the nearest one that was repeated.", "As the Fermi level rises through the gap, the defect's charge goes from 0 to −1. (0/−1) is shallow: no deeper state of its hole was found, and a hydrogen-like model with a calculated band mass of 0.67 free-electron masses binds it by roughly 0.094 eV. No positive state was found to be stable in the gap (though the crossing (+1/−1) lies only 0.15 eV inside the valence band).", "Counting from the valence-band top, the study from r²SCAN+rVV10's energies, in HSE06's gap of 1.58 eV on r²SCAN's structure, has (0/−1) shallow, about 0.094 eV from the valence-band top by a hydrogen-like model.", "At a charge of −1, it has 3 W at 2.71 Å and 6 S at 3.21 Å, where S had 3 W at 2.40 Å and 6 S at 3.17 Å, and lies 0.4 Å off the site.", "The defect's own relaxation in HSE06 gained 0.00 eV at +1, 0.00 eV at 0 and 0.00 eV at −1.", "A shallow level's depth isn't the hybrid's own, since the model takes the mass and permittivity that the study in r²SCAN used."], "on DD-RSH-CAM": ["Our DFT code then relaxed the perfect cell and three of the defect's structures in DD-RSH-CAM, on the same lattice but without dispersion forces. The perfect cell's atoms moved by up to 0.01 Å, which gained 0.03 eV, and the defect's structures were given the same moves beforehand. The valence-band top and the gap of 1.62 eV are DD-RSH-CAM's by our DFT code for the crystal's own cell, whose atoms were relaxed likewise, but on a k-mesh and with its symmetry kept. That widened the gap by 0.01 eV. DD-RSH-CAM's share of exact exchange falls from 100% at short range to 9% at long range, which is the inverse of the crystal's electronic permittivity, and is half way between at 0.3 Å. Where a band edge is made of d levels whose shell isn't full, DD-RSH-CAM's gap can be far too wide: by 1 to 3 eV in the monoxides from MnO to NiO (Liu et al., 2020, J. Phys.: Condens. Matter 32, 015502). In our tests it is 0.7 eV too wide in TiO₂, whose shell is empty, and in LiCoO₂, whose cobalt has no moment, it is 6.5 eV where HSE06 gives 4.2.", "At each structure's end our DFT code searched for a lower electronic state, with the net spin free. The atoms were held in that search, so it can miss a state that is lower only once they have moved. For the states that count it found none more than 0.03 eV lower.", "With r²SCAN+rVV10, VASP also relaxed the states that are stable or nearly so in a larger supercell, of 114 atoms whose images lie 13.8 Å apart, and corrected them likewise. That changed their energies by −0.01 eV at 0 and +0.02 eV at −1. In that cell they and the perfect crystal were last relaxed with four k-points in place of one, which by itself changed their energies by up to 0.01 eV, except that a state with a trapped or a widely spread carrier kept one, and takes that change from a state without it. DD-RSH-CAM wasn't run in that cell, and its energies at those charges are given the same changes. Any other charge takes the change of the nearest one that was repeated.", "As the Fermi level rises through the gap, the defect's charge goes from 0 to −1. (0/−1) is shallow: no deeper state of its hole was found, and a hydrogen-like model with a calculated band mass of 0.67 free-electron masses binds it by roughly 0.094 eV. No positive state was found to be stable in the gap (though the crossing (+1/−1) lies only 0.08 eV inside the valence band).", "Counting from the valence-band top, the study from r²SCAN+rVV10's energies, in HSE06's gap of 1.6 eV, has (0/−1) shallow, about 0.094 eV from the valence-band top by a hydrogen-like model.", "At a charge of −1, it has 3 W at 2.72 Å and 6 S at 3.21 Å, where S had 3 W at 2.40 Å and 6 S at 3.17 Å, and lies 0.4 Å off the site.", "The defect's own relaxation in DD-RSH-CAM gained 0.00 eV at +1, 0.00 eV at 0 and 0.00 eV at −1.", "A shallow level's depth isn't the hybrid's own, since the model takes the mass and permittivity that the study in r²SCAN used."]}, "run_times": ["HSE06 single point, with a search for lower states, in our DFT code (54 atoms): 169 s on 8 vCPUs (AMD EPYC).", "HSE06 relaxation, with a search for lower states, in our DFT code, 4 runs (54 atoms): 97 to 602 s each on 8 vCPUs (AMD EPYC, Intel Xeon).", "HSE06 band edges of the host in our DFT code (6 atoms): 5 s on 16 vCPUs (AMD EPYC).", "HSE06 relaxation of the host's own cell in our DFT code (6 atoms): 15 s on 8 vCPUs (AMD EPYC).", "HSE06 band edges of the host in our DFT code (6 atoms): 19 s on 8 vCPUs (AMD EPYC).", "DD-RSH-CAM single point, with a search for lower states, in our DFT code (54 atoms): 373 s on 8 vCPUs (AMD EPYC).", "DD-RSH-CAM relaxation, with a search for lower states, in our DFT code, 4 runs (54 atoms): 121 to 2,508 s each on 8 vCPUs (AMD EPYC, Intel Xeon).", "DD-RSH-CAM band edges of the host in our DFT code (6 atoms): 8 s on 16 vCPUs (AMD EPYC).", "DD-RSH-CAM relaxation of the host's own cell in our DFT code (6 atoms): 13 s on 8 vCPUs (AMD EPYC).", "DD-RSH-CAM band edges of the host in our DFT code (6 atoms): 12 s on 8 vCPUs (AMD EPYC).", "HSE06 single point of a reference in our DFT code, 2 runs (2 to 32 atoms): 79 to 120 s each on 8 vCPUs (Intel Xeon).", "r²SCAN+rVV10 single point, with a search for lower states, in our DFT code, 2 runs (54 atoms): 24 to 125 s each on 8 vCPUs (AMD EPYC, Intel Xeon).", "r²SCAN+rVV10 single point of a reference in our DFT code, 2 runs (2 to 32 atoms): 5 to 6 s each on 8 vCPUs (AMD EPYC, Intel Xeon)."]}